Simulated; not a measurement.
{"material": "amorphous SiO₂/largely crystalline HfO₂ with an oxide layer of 75% Mo and 25% P", "family": "dipole layers between amorphous silica and largely crystalline hafnia", "design": {"dopant": "Mo", "codopant": "P", "share": 25}, "added_cations_1e14_per_cm2": {"Mo": 5.44, "P": 1.81}, "method": "Learned potentials made this structure. NEP89 quenched the two films, and PET-MAD relaxed them, and then, with every mass set to 25 u, melted the middle of the stack at 5000 K, held it at 3200 K for 4.5 ps, cooled it to 1400 K in 9 ps and then to 100 K, and relaxed it. r²SCAN at 500 eV (PAW, Γ point, dipole correction) then relaxed it for up to 12 steps, towards 0.12 eV/Å. Atoms tagged 0 stayed where the potentials put them, and those tagged 2 moved as one body. The undoped stacks' and crystalline oxides' values were calculated beforehand in the DFT code, with the same PAW files. A threshold shift is the vacuum step of a blank, which is the same stack with a layer of HfO₂, less this stack's. In trials with P alone, no chain of bonds joined the silica to the hafnia in 3 of 16 cells. The shift of such a cell is that of two separate faces with the oxide between them, and not of a bonded gate stack.", "check_against_measurements": "This method missed its check: for six elements, differences between mean shifts were 0.32 V off, where 0.25 was allowed and predicting no change gives 0.44. That supports a large change's direction, and not its size. The other quantities are unchecked. No measured shift was compared for Mo. No measured shift was compared for P.", "limits": "There is no silicon channel, gate metal or fixed charge, and the layer was put at the interface by hand. The potentials have no explicit long-range electrostatics. PET-MAD's energies favour large dipoles more than r²SCAN's do, so it probably exaggerates differences between layers. The slab's free faces can set its gap. The melt's height is fixed by an assumed volume for each oxide, which the added thickness mostly repeats.", "note": "This is one small glass. Its step scatters from glass to glass by 0.6 to 1.2 V, depending on the layer, so only the mean of many is a prediction. A state's shares are as the DFT code divides it among the atoms, and another division would give other shares.", "zero_of_the_shifts": "The blank only adds HfO₂ to HfO₂, which should shift nothing, yet its vacuum step lies 0.26 ± 0.05 V from that of the stack with no layer, for an unknown cause. So the zero of these shifts is unsure by about that much, and those from the blank were mostly more negative than the measured ones. This layer's mean shift is negative from the blank and positive from the stack with no layer, so the calculation doesn't show which way it moves a threshold.", "r2SCAN": {"vacuum_step_hafnia_less_silica_eV": -0.729, "slab_gap_eV": 1.538, "highest_filled_state_shares": {"O": 0.95, "Si": 0.0, "Hf": 0.05, "Mo": 0.0, "P": 0.0}, "lowest_empty_state_shares": {"O": 0.41, "Si": 0.01, "Hf": 0.0, "Mo": 0.58, "P": 0.0}, "threshold_shift_V": -1.129, "largest_force_left_eV_per_angstrom": 0.127, "dopants": {"Mo": {"effective_coordination_number": 3.94, "oxygen_bond_angstrom": 1.792, "share_of_its_oxygens_on_Si": 0.25, "share_of_its_oxygens_on_Hf": 0.33}, "P": {"effective_coordination_number": 3.97, "oxygen_bond_angstrom": 1.539, "share_of_its_oxygens_on_Si": 0.0, "share_of_its_oxygens_on_Hf": 0.88}}, "Si_O_Si_bridges": 45, "oxygens_on_one_Si": 6, "O_O_bonds": 0}, "structure_from_the_learned_potentials": {"cell_angstrom": [10.5, 10.5, 31.0], "elements": "O O Si O Si O O O O O Si Si O O O O O O O Si O O Si O O O O O Si O O O O Si O Si O Si O O Si O O O Si O O O Si O Si Si Si Si Si O O O O O O O O O Si Si Si Si O Si O Si Hf O O O Hf Hf O O O O O O Hf Hf O O O O O O O O O O O O O O O Hf Hf O O Hf Hf O O Hf Hf O O O Hf O O Hf Hf Hf O Hf O O O O O Hf O O Hf Hf O Hf O O O O Hf Hf O O Hf Hf O Mo O O O Mo O Mo O O O O O O O O O Mo O O Mo O O Mo O P O O O O P", "tags": "0001001101111000001110110011010100000101011001001011111111001111100000001122122121212221211112212222221121111222212211221121211222112111121211121111111111111111111111111111111", "positions_angstrom": [[3.497, 2.172, 6.434], [4.709, 10.22, 8.761], [0.591, 2.062, 8.796], [7.454, 2.563, 9.564], [2.102, 1.363, 6.444], [1.678, 7.81, 5.336], [0.9, 2.184, 10.366], [3.511, 4.039, 12.597], [9.574, 1.588, 8.452], [8.721, 0.454, 10.637], [6.87, 4.023, 9.912], [9.313, 5.244, 11.527], [5.57, 3.83, 10.916], [1.025, 2.388, 5.778], [9.637, 4.157, 6.527], [4.038, 8.484, 5.988], [7.383, 0.137, 8.403], [5.687, 0.768, 6.594], [4.717, 7.989, 11.057], [4.523, 4.862, 11.633], [10.243, 5.921, 10.373], [10.448, 8.305, 9.069], [4.593, 1.006, 9.736], [7.935, 4.832, 10.784], [1.365, 6.654, 7.716], [8.922, 6.267, 8.147], [8.304, 7.699, 10.361], [2.328, 7.823, 9.99], [2.509, 8.99, 6.094], [9.285, 9.106, 12.406], [2.26, 10.498, 5.569], [3.19, 0.932, 10.483], [4.19, 7.248, 8.365], [8.236, 1.189, 9.271], [9.948, 6.637, 5.801], [6.011, 10.142, 7.735], [7.526, 5.428, 6.107], [3.814, 7.198, 9.95], [5.747, 3.474, 6.509], [7.677, 2.657, 12.624], [4.978, 2.168, 7.048], [8.978, 6.446, 12.574], [9.92, 3.927, 12.246], [4.911, 2.234, 8.691], [9.001, 5.64, 6.656], [6.882, 8.063, 12.555], [5.216, 6.1, 6.469], [1.629, 1.094, 7.992], [9.295, 2.725, 13.147], [0.963, 3.523, 8.156], [5.363, 7.555, 12.507], [9.476, 7.045, 9.437], [1.792, 1.16, 11.246], [3.231, 2.695, 13.445], [8.365, 7.84, 11.993], [3.761, 5.646, 10.444], [5.306, 5.929, 12.555], [2.141, 1.795, 12.68], [6.573, 4.87, 8.562], [2.074, 9.091, 7.647], [4.678, 1.885, 13.429], [5.712, 0.984, 10.976], [9.811, 1.241, 12.833], [6.834, 0.117, 13.395], [9.783, 0.003, 11.79], [6.244, 4.941, 6.954], [4.938, 7.596, 6.996], [1.471, 7.997, 8.642], [6.199, 8.6, 7.269], [1.042, 6.544, 6.118], [1.518, 5.007, 5.834], [0.704, 3.779, 6.553], [9.854, 9.31, 21.432], [4.334, 4.905, 18.65], [6.304, 6.532, 23.849], [9.804, 4.009, 23.659], [9.734, 3.974, 21.418], [8.053, 5.417, 24.141], [8.049, 9.296, 25.595], [8.108, 0.018, 21.933], [6.303, 4.008, 23.657], [9.474, 2.754, 19.648], [2.803, 6.532, 23.85], [6.913, 3.957, 17.457], [4.552, 5.418, 24.141], [1.052, 0.17, 24.127], [8.056, 6.857, 25.661], [6.928, 2.494, 15.187], [9.802, 1.289, 23.841], [6.513, 10.159, 19.875], [2.907, 2.1, 20.698], [7.674, 0.884, 18.102], [4.495, 4.511, 21.909], [4.55, 9.297, 25.599], [4.553, 6.856, 25.664], [0.933, 5.107, 22.075], [6.3, 9.26, 23.645], [4.551, 4.043, 25.61], [9.803, 6.535, 23.839], [4.551, 1.601, 25.656], [9.803, 9.263, 23.643], [6.304, 8.007, 25.231], [5.016, 6.788, 19.457], [4.712, 10.449, 22.004], [2.803, 9.258, 23.645], [6.867, 9.593, 17.943], [8.101, 6.629, 20.208], [1.064, 10.426, 22.016], [7.644, 5.091, 15.044], [1.052, 5.417, 24.14], [9.803, 8.005, 25.226], [1.054, 4.044, 25.612], [1.052, 1.601, 25.658], [6.017, 2.657, 19.934], [2.803, 8.006, 25.232], [2.802, 1.284, 23.839], [5.453, 7.506, 21.207], [8.047, 1.293, 20.076], [9.803, 2.751, 25.239], [6.302, 2.75, 25.237], [6.514, 5.3, 19.918], [0.821, 1.858, 19.697], [8.051, 4.043, 25.613], [9.46, 3.056, 14.697], [2.801, 4.008, 23.656], [2.869, 8.136, 16.137], [0.84, 7.723, 21.399], [4.551, 0.168, 24.125], [1.048, 6.856, 25.661], [6.302, 1.284, 23.843], [6.415, 4.031, 21.537], [2.515, 4.051, 21.447], [8.052, 1.601, 25.659], [2.88, 0.136, 21.233], [9.87, 0.324, 20.054], [8.03, 5.309, 21.974], [4.556, 2.407, 17.499], [1.051, 9.296, 25.598], [2.464, 9.018, 18.134], [8.052, 0.171, 24.126], [7.97, 2.734, 21.629], [8.182, 8.028, 21.614], [6.366, 9.189, 21.599], [2.802, 2.75, 25.235], [5.216, 6.552, 16.095], [4.581, 8.07, 15.729], [2.814, 2.784, 14.99], [1.528, 5.319, 17.023], [4.608, 8.159, 13.815], [0.289, 5.029, 18.115], [0.744, 2.666, 21.573], [5.446, 3.523, 18.406], [5.722, 9.399, 16.24], [6.836, 7.611, 18.877], [3.003, 0.151, 16.793], [2.993, 8.618, 20.44], [0.492, 9.015, 17.504], [2.054, 0.124, 19.329], [8.564, 8.838, 17.169], [0.864, 0.734, 15.221], [9.461, 8.269, 19.448], [6.274, 1.494, 12.671], [9.604, 4.068, 17.2], [1.18, 2.121, 17.588], [2.019, 1.48, 16.173], [1.296, 4.057, 19.392], [0.856, 10.34, 11.354], [8.009, 3.668, 15.846], [9.809, 6.728, 17.572], [2.02, 7.381, 20.512], [4.366, 8.242, 18.189], [1.618, 7.262, 19.014], [9.667, 5.451, 19.883], [2.929, 6.171, 20.766], [9.757, 8.229, 17.907]]}, "structure_after_r2SCAN": {"cell_angstrom": [10.5, 10.5, 31.0], "elements": "O O Si O Si O O O O O Si Si O O O O O O O Si O O Si O O O O O Si O O O O Si O Si O Si O O Si O O O Si O O O Si O Si Si Si Si Si O O O O O O O O O Si Si Si Si O Si O Si Hf O O O Hf Hf O O O O O O Hf Hf O O O O O O O O O O O O O O O Hf Hf O O Hf Hf O O Hf Hf O O O Hf O O Hf Hf Hf O Hf O O O O O Hf O O Hf Hf O Hf O O O O Hf Hf O O Hf Hf O Mo O O O Mo O Mo O O O O O O O O O Mo O O Mo O O Mo O P O O O O P", "tags": "0001001101111000001110110011010100000101011001001011111111001111100000001122122121212221211112212222221121111222212211221121211222112111121211121111111111111111111111111111111", "positions_angstrom": [[3.497, 2.172, 6.434], [4.709, 10.22, 8.761], [0.591, 2.062, 8.796], [7.457, 2.567, 9.529], [2.102, 1.363, 6.444], [1.678, 7.81, 5.336], [0.872, 2.174, 10.356], [3.499, 4.003, 12.524], [9.574, 1.588, 8.452], [8.721, 0.405, 10.598], [6.876, 4.016, 9.909], [9.305, 5.262, 11.516], [5.571, 3.858, 10.893], [1.025, 2.388, 5.778], [9.637, 4.157, 6.527], [4.038, 8.484, 5.988], [7.383, 0.137, 8.403], [5.687, 0.768, 6.594], [4.777, 7.975, 10.95], [4.502, 4.859, 11.597], [10.244, 5.954, 10.379], [10.448, 8.305, 9.069], [4.606, 1.009, 9.767], [7.945, 4.852, 10.748], [1.365, 6.654, 7.716], [8.922, 6.267, 8.147], [8.279, 7.706, 10.364], [2.325, 7.825, 9.987], [2.509, 8.99, 6.094], [9.246, 9.105, 12.414], [2.26, 10.498, 5.569], [3.163, 0.923, 10.458], [4.19, 7.248, 8.365], [8.236, 1.189, 9.271], [9.948, 6.637, 5.801], [6.011, 10.142, 7.735], [7.526, 5.428, 6.107], [3.802, 7.184, 9.929], [5.747, 3.474, 6.509], [7.668, 2.575, 12.314], [4.978, 2.168, 7.048], [8.941, 6.45, 12.568], [9.912, 3.94, 12.225], [4.911, 2.234, 8.691], [9.001, 5.64, 6.656], [6.831, 8.066, 12.576], [5.216, 6.1, 6.469], [1.629, 1.094, 7.992], [9.177, 2.702, 12.984], [0.963, 3.523, 8.156], [5.313, 7.561, 12.439], [9.46, 7.06, 9.442], [1.759, 1.127, 11.211], [3.121, 2.685, 13.369], [8.317, 7.848, 12.002], [3.719, 5.639, 10.42], [5.268, 5.936, 12.523], [1.999, 1.814, 12.631], [6.573, 4.87, 8.562], [2.074, 9.091, 7.647], [4.426, 1.697, 13.382], [5.662, 1.053, 11.036], [9.799, 1.244, 12.777], [6.786, 0.18, 13.453], [9.761, -0.018, 11.766], [6.244, 4.941, 6.954], [4.938, 7.596, 6.996], [1.471, 7.997, 8.642], [6.199, 8.6, 7.269], [1.042, 6.544, 6.118], [1.518, 5.007, 5.834], [0.704, 3.779, 6.553], [9.14, 9.364, 20.985], [3.624, 4.896, 18.181], [5.582, 6.621, 23.381], [9.082, 4.098, 23.191], [9.031, 4.074, 20.957], [7.332, 5.506, 23.673], [7.328, 9.385, 25.127], [7.384, 0.094, 21.474], [5.582, 4.097, 23.189], [8.817, 2.807, 19.222], [2.082, 6.621, 23.382], [6.218, 3.941, 16.918], [3.831, 5.507, 23.673], [0.33, 0.258, 23.659], [7.335, 6.946, 25.193], [6.482, 2.759, 14.48], [9.081, 1.378, 23.373], [5.859, 10.216, 19.402], [2.157, 2.083, 20.254], [7.031, 0.997, 17.634], [3.786, 4.513, 21.395], [3.829, 9.386, 25.131], [3.832, 6.945, 25.196], [0.221, 5.195, 21.604], [5.579, 9.349, 23.177], [3.83, 4.132, 25.142], [9.082, 6.624, 23.371], [3.83, 1.69, 25.188], [9.082, 9.352, 23.175], [5.582, 8.096, 24.763], [4.322, 6.79, 18.985], [4.007, 10.493, 21.518], [2.082, 9.347, 23.177], [6.298, 9.673, 17.492], [7.364, 6.701, 19.735], [0.327, 10.526, 21.54], [7.414, 5.309, 14.835], [0.33, 5.506, 23.672], [9.082, 8.094, 24.758], [0.332, 4.132, 25.144], [0.331, 1.69, 25.19], [5.328, 2.701, 19.471], [2.082, 8.095, 24.764], [2.081, 1.373, 23.371], [4.814, 7.547, 20.701], [7.349, 1.373, 19.634], [9.082, 2.84, 24.771], [5.581, 2.839, 24.769], [5.814, 5.304, 19.396], [0.109, 1.838, 19.326], [7.33, 4.132, 25.145], [9.044, 3.056, 14.544], [2.08, 4.097, 23.188], [2.204, 8.225, 15.617], [0.147, 7.804, 20.909], [3.83, 0.257, 23.657], [0.327, 6.945, 25.193], [5.581, 1.373, 23.375], [5.714, 4.091, 21.084], [1.797, 4.089, 21.004], [7.331, 1.69, 25.191], [2.159, 0.118, 20.786], [9.13, 0.35, 19.594], [7.294, 5.396, 21.497], [3.864, 2.406, 17.114], [0.33, 9.385, 25.13], [1.759, 9.044, 17.663], [7.331, 0.26, 23.658], [7.266, 2.81, 21.171], [7.482, 8.111, 21.127], [5.667, 9.266, 21.139], [2.081, 2.839, 24.767], [4.506, 6.488, 15.782], [3.955, 8.054, 15.449], [2.616, 2.933, 14.871], [0.916, 5.314, 16.543], [4.354, 8.185, 13.586], [-0.273, 5.19, 17.72], [0.041, 2.762, 21.139], [4.781, 3.566, 17.956], [5.062, 9.433, 15.943], [6.116, 7.643, 18.36], [2.584, 0.174, 16.638], [2.296, 8.595, 19.9], [-0.169, 9.06, 17.031], [1.264, 0.073, 18.925], [7.923, 8.876, 16.613], [0.649, 0.976, 15.021], [8.73, 8.317, 18.918], [6.182, 1.582, 12.814], [8.965, 4.146, 16.883], [0.807, 2.289, 17.368], [1.785, 1.649, 16.043], [0.647, 4.262, 19.016], [0.827, 10.303, 11.313], [7.574, 3.807, 15.522], [9.197, 6.782, 17.028], [1.306, 7.375, 20.032], [3.591, 8.134, 17.672], [0.858, 7.167, 18.552], [8.927, 5.538, 19.414], [2.242, 6.202, 20.337], [9.084, 8.269, 17.393]]}, "run_times": ["melt and quench of 2 cells with the learned potential PET-MAD, 64 runs (175 atoms): 2,249 to 5,786 s each on 4 vCPUs (AMD EPYC, Intel Xeon).", "r²SCAN relaxation, 127 runs (175 atoms): 171 to 1,363 s each on 16 vCPUs (AMD EPYC, Intel Xeon).", "HSE06 single point, 3 runs (175 atoms): 626 to 751 s each on 16 vCPUs (AMD EPYC).", "r²SCAN relaxation (175 atoms): 1,046 s on 16 vCPUs (Intel Xeon)."]}